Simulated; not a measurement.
{"formula": "Dy3CoAlS7", "space_group": "P6_3", "property": "band gap", "method": {"name": "HSE06, without phonons or spin–orbit coupling", "program": "our DFT code", "known_error": "In our tests on 44 magnetic insulators of 3d metals, HSE06 missed the measured gap, mostly an edge of absorption, by 0.7 eV on average, and was usually too wide."}, "notes": ["Whether the gap is direct is judged in the zone of the magnetic cell, which is twice as large as the crystal's primitive cell and folds its bands.", "Real 4f levels can lie within the gap, and absorb light below it.", "HSE06 can open a false gap in a magnetic chalcogenide, pnictide or intermetallic compound of V, Cr, Fe, Co or Ni that is really a metal, or make a real gap far too wide: in one of our tests three times the measured one.", "The remaining notes are on the crystal's structure and ground state.", "Dy is calculated as trivalent, with its 4f electrons held in the core, so their moment and levels are left out. Its PAW file is pslibrary's, regenerated with an added f projector that was set by agreement with VASP.", "r²SCAN can choose the wrong magnetic order, or give one to a crystal that really has none."], "caution": "The crystal's structure or ground state is in some doubt; see the notes after the results.", "structure": {"cell": {"a": 9.568, "c": 6.14}, "sites": [["Dy", "6c", 0.1558, 0.3776, 0], ["Co", "2a", 0, 0, 0.3279], ["Al", "2b", "1/3", "2/3", 0.4256], ["S", "2b", "1/3", "2/3", 0.7885], ["S", "6c", 0.0902, 0.5683, 0.2709], ["S", "6c", 0.1026, 0.2358, 0.5924]], "relaxed_in": "r²SCAN", "starting_structure": "a calculated one from the Materials Project"}, "values": {"band_gap_eV": 1.85, "gap_type": "direct", "least_direct_gap_eV": 1.85}, "ground_state": {"method": "r²SCAN", "program": "our DFT code", "energy_above_hull_meV_per_atom": 27, "band_gap_eV": 0.65, "magnetic_order_without_4f_moments": "antiferromagnetic", "kind_of_order_is_decided_in_this_method": false}, "notes_on_the_results": {"notes": ["The remaining notes are on the crystal's structure and ground state.", "In its magnetic order, a distortion shifts atoms by up to 0.02 Å, which is averaged out in the structure that is given."]}, "run_times": {"this_property": ["Our DFT code, HSE06 single point with band energies (48 atoms, 8 k-points, bands at 6 k-points, spin-polarised): 82 min on 32 vCPUs (AMD EPYC)."]}}